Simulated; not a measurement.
{"formula": "BaY6Si3B6O24F2", "space_group": "P3m1", "property": "Seebeck coefficient against doping and temperature", "of": {"carriers": "holes"}, "method": {"name": "Boltzmann equation at a constant relaxation time, on HSE06's bands with spin–orbit coupling, as our own script fitted them to its levels and r²SCAN's", "program": "The DFT code and BoltzTraP2 26.3.1", "known_error": "In our only tests with gaps over 1 eV in r²SCAN, on three oxides and TiCoSb, whose gaps reach 2.2 eV, it fell short of all 14 measured coefficients, typically by a third. Our checks add no k-points between the lines that a note describes, so a value can occasionally be off by several times what they show, above all where many bands cross near an edge, as in a supercell."}, "notes": ["Each mass is that of one parabolic band with as many holes and the same conductivity or Seebeck coefficient.", "The values without an axis are for grains of all orientations side by side.", "While one sign of carrier conducts, the coefficient depends on how the relaxation time changes with energy, and not on its length. The second set of values has scattering in proportion to the density of states, which in doped crystals missed measurements by more, nearly always falling short, and sometimes had the wrong sign.", "Doping only moves the Fermi level in the static crystal's bands, which is crude at 10²¹ per cm³. Phonon drag and polarons are left out, and whether the crystal can be so doped or so heated isn't calculated.", "The remaining notes are on the crystal's structure and ground state.", "The gap in r²SCAN is typically 20 to 30% too narrow, by our tests."], "caution": "Some of these results are doubtful; see the notes after them.", "values": {"net_doping_per_cm3": [1e+18, 1e+19, 1e+20, 1e+21], "seebeck_coefficient_microvolt_per_K": {"300 K": [821, 622, 424, 223], "600 K": [858, 659, 461, 261], "900 K": [878, 679, 481, 281]}, "seebeck_coefficient_with_scattering_by_density_of_states_microvolt_per_K": {"300 K": [838, 639, 441, 242], "600 K": [871, 672, 474, 273], "900 K": [890, 692, 493, 293]}, "seebeck_coefficient_by_axis_microvolt_per_K": {"a": {"300 K": [823, 624, 426, 224], "600 K": [854, 656, 457, 256], "900 K": [871, 673, 474, 274]}, "c": {"300 K": [808, 610, 411, 216], "600 K": [879, 681, 483, 286], "900 K": [911, 713, 514, 316]}}, "conductivity_over_relaxation_time_1e18_per_ohm_m_s": {"300 K": [0.0019, 0.019, 0.19, 1.9], "600 K": [0.0016, 0.016, 0.15, 1.5], "900 K": [0.0013, 0.013, 0.13, 1.3]}, "conductivity_over_relaxation_time_by_axis_1e18_per_ohm_m_s": {"a": {"300 K": [0.0025, 0.025, 0.25, 2.4], "600 K": [0.002, 0.02, 0.2, 1.9], "900 K": [0.0016, 0.016, 0.16, 1.6]}, "c": {"300 K": [0.0008, 0.008, 0.08, 0.74], "600 K": [0.00067, 0.0067, 0.067, 0.65], "900 K": [0.00064, 0.0064, 0.064, 0.63]}}, "fermi_level_below_the_valence_band_top_eV": {"300 K": [-0.2, -0.14, -0.08, -0.02], "600 K": [-0.43, -0.32, -0.2, -0.07], "900 K": [-0.68, -0.5, -0.32, -0.14]}, "conductivity_mass_in_electron_masses": {"300 K": [15, 15, 15, 15], "600 K": [18, 18, 18, 19], "900 K": [22, 22, 22, 22]}, "seebeck_mass_in_electron_masses": {"300 K": [13, 13, 13, 12], "600 K": [8.4, 8.4, 8.4, 8.0], "900 K": [6.5, 6.5, 6.5, 6.3]}, "highest_power_factor_over_relaxation_time_1e10_W_per_m_K2_s": {"300 K": 9.3, "600 K": 10, "900 K": 10}, "doping_at_that_power_factor_per_cm3": {"300 K": 1e+21, "600 K": 1e+21, "900 K": 1e+21}, "seebeck_coefficient_at_that_power_factor_microvolt_per_K": {"300 K": 223, "600 K": 261, "900 K": 281}, "gap_of_these_bands_eV": 7.06}, "structure": {"cell": {"a": 10.644, "c": 4.687}, "sites": [["Ba", "1a", 0, 0, -0.0074], ["Y", "3d", 0.2151, 0.7849, 0.0511], ["Y", "3d", 0.7842, 0.2158, 0.0038], ["Si", "3d", 0.4927, 0.5073, 0.6022], ["B", "6e", 0.2505, 0.0002, 0.5223], ["O", "3d", 0.1105, 0.8895, 0.4007], ["O", "3d", 0.4262, 0.5738, 0.8221], ["O", "3d", 0.5694, 0.4306, 0.7713], ["O", "3d", 0.856, 0.144, 0.4076], ["O", "6e", 0.002, 0.263, 0.8243], ["O", "6e", 0.0261, 0.3922, 0.3806], ["F", "1b", "1/3", "2/3", 0.2585], ["F", "1c", "2/3", "1/3", 0.2064]], "relaxed_in": "r²SCAN", "starting_structure": "a calculated one from the Materials Project"}, "ground_state": {"method": "r²SCAN", "program": "dft", "energy_above_hull_meV_per_atom": 0, "magnetic_order": "none"}, "notes_on_the_results": {"notes": ["The holes are so heavy that they may hop rather than move in bands, which the calculation assumes.", "The bands are r²SCAN's, corrected by a fit to HSE06's own levels at 36 k-points. Near the edges the fit misses a point that is left out of it by about 6 meV, on average.", "The bands have a gap of 7.06 eV, against a gap of 5.92 eV in r²SCAN with spin–orbit coupling.", "Within 0.3 eV of their top, the valence bands have maxima at A (one valley, shared by 2 bands), at A (one valley, 0.04 eV lower), at a point near k = (0.33, 0.33, 0.25) (4 valleys, in one spin–orbit branch, 0.12 eV lower), at A (one valley, 0.13 eV lower) and further off at other points. Here k is in the reciprocal axes of the conventional cell. Valleys with a barrier of under 15 meV between them count as one. Where the coupling parts the spins, a valley that is named for a point may lie beside it. Where two bands cross, the interpolation can make the crossing look like a valley.", "The sums count the calculated bands' states within 1.2 eV of the band edges, with BoltzTraP2's limit on the Fermi function's argument (fd._FD_XMAX) set to 60. For the second set, our script finds the mean squared velocity at each energy in bins of 0.005 meV, on up to eight randomly shifted k-meshes.", "BoltzTraP2 interpolated the bands from 395 k-points that symmetry leaves distinct, and misses further points near the edges by about 1 meV. The crystal's lattice planes lie up to 9.2 Å apart, so each k-point near a band edge was put on a line of 16 across the zone, at right angles to those planes. As a check, the sums were repeated with lines of half as many, with other random shifts. That changes the given tables of Seebeck coefficients and conductivities by 2% or less, with a coefficient's size taken as at least 86 μV/K and at most 500.", "The highest power factor is sought among the dopings of 10¹⁷ to 10²¹ per cm³ that give the coefficient the carriers' own sign, and leave the Fermi level within 0.5 eV of the gap. At 300, 600 and 900 K it is still rising at one of those limits."]}, "run_times": {"this_property": ["r²SCAN+SOC single point with band energies, 4 runs (42 atoms, 36 k-points): from 55 s (bands at 6 k-points) to 88 s (bands at 32 k-points) on 16 vCPUs, summing to 4.7 min.", "Gaussian-process model of a hybrid's correction to the bands, 3 runs: 2 s each on 4 vCPUs (AMD EPYC), summing to 6 s.", "HSE06+SOC single point with band energies, 5 runs (42 atoms, 16 k-points, bands at 6 k-points, light settings): 6.0 to 8.1 min each on 32 vCPUs (AMD EPYC), summing to 35 min.", "r²SCAN+SOC single point with band energies, 7 runs (42 atoms, 36 k-points): from 2.2 min to 9.8 min (both of those: bands at 51 k-points) on 16 vCPUs (Intel Xeon), summing to 38 min.", "BoltzTraP2, band interpolation and Boltzmann transport, 2 runs (42 atoms, 58 bands): 81 s (187 irreducible k-points) and 88 s (395 irreducible k-points) on 4 vCPUs (AMD EPYC).", "BoltzTraP2, band interpolation and search for valleys (42 atoms, 58 bands, 41 irreducible k-points): 4 s on 4 vCPUs (AMD EPYC).", "Together these used 30 vCPU-hours."]}}